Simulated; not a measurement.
{"formula": "BaAg2ScSe4", "space_group": "I222", "property": "optical response and colour of a metal", "method": {"name": "r²SCAN+rVV10", "program": "dft", "known_error": "In our tests on 21 metals, its reflectance near 633 nm missed the measured one by 4 percentage points in the median, but by 19 to 28 in copper, TiN and AuAl₂, and in an earlier test by 38 in VN."}, "notes": ["The spectrum is that of independent particles, without local fields or spin–orbit coupling. The free electrons' damping isn't calculated, but taken as 0.1 eV. The transitions between bands are smeared by 0.1 eV, and their lifetimes, which would smooth peaks and dips, are left out.", "A reflectance is a flat surface's at normal incidence, and the colour is that of its mirror reflection in daylight. They and ε are means over polarisations. The film is free-standing and has that mean ε, and the sunlight is AM1.5G. The sphere is far smaller than the wavelength, and a value for a range is a mean over photon energy. The dip is the lowest clear local minimum from 390 to 750 nm, and its place is only rough.", "r²SCAN+rVV10 puts the filled d bands of Ag too high, so any transitions from them begin too low, in a true metal by some tenths of an eV.", "The lowest plasmon is taken as the first energy at which ε₁ rises through zero with an ε₂ under 2, or under 5 if that zero is sharp. The strongest peak of energy loss can lie far higher. Over 8 eV ε₁ often grazes zero, so the plasmon can be many eV wide, and another zero could have counted. Its energy hasn't been tested against measurement."], "values": {"unscreened_plasma_energy_of_free_electrons_eV": 2.14, "least_unscreened_plasma_energy_over_polarisations_eV": 1.95, "polarisation_of_plasmon_and_onset": "along a", "lowest_plasmon_eV": 11.21, "interband_onset_eV": null, "reflectance_percent": {"450 nm": 28, "550 nm": 19, "633 nm": 16, "650 nm": 18}, "permittivity_at_633_nm": {"ε1": 4.1, "ε2": 2.1}, "dip_in_reflectance": {"wavelength_nm": 610, "reflectance_percent": 15}, "interband_ε2": {"0.5 eV": 8.6, "0.75 eV": 5.8, "1 eV": 2.5, "1.25 eV": 2.5, "1.5 eV": 3.8, "2 eV": 1.7, "3 eV": 4.5, "5 eV": 5.2}, "colour_CIELAB": {"L*": 51, "a*": -3, "b*": -14, "C*": 14}, "sunlight_absorbed_by_an_opaque_piece_percent": 76, "daylight_through_a_10_nm_film_percent": 81, "width_of_hyperbolic_range_eV": 0.0, "absorption_of_a_small_sphere_in_water_um2_per_um3": {"400 to 700 nm": 6.0, "700 to 1350 nm": 6.0}, "mean_interband_ε2_from_800_to_2500_nm": 4.3}, "structure": {"cell": {"a": 6.954, "b": 7.347, "c": 8.293}, "sites": [["Ag", "4i", 0, 0, 0.3191], ["Ba", "2b", 0.5, 0, 0], ["Sc", "2d", 0, 0.5, 0], ["Se", "8k", 0.2053, 0.2906, 0.1787]], "relaxed_in": "r²SCAN+rVV10", "starting_structure": "a calculated one from the Alexandria database"}, "ground_state": {"method": "r²SCAN+rVV10", "program": "dft", "energy_above_hull_meV_per_atom": 117, "magnetic_order": "none"}, "notes_on_the_results": {"notes": ["The free electrons' plasma energy is 2.14 eV (2.5 along a, 2.0 along b and 2.0 along c). The plasmon is given for light polarised along a, where the crystal conducts best. That polarisation's ε₁ first rises through zero at 0.87 eV, but with an ε₂ of 2.9 that is too damped to count as a plasmon. With such a loss a zero counts only if its width is under a fifth of its energy, and this one's width is 0.23 eV, which depends on the assumed damping. The lowest zero that is sharp, or has little loss, is the plasmon at 11.21 eV.", "Up to 8 eV, the mean ε₂ of the transitions between bands has local peaks of 8.8 at 0.6 eV, 4.5 at 1.6 eV, 11 at 4.0 eV and 5.9 at 6.6 eV. For light polarised along a, the ε₂ of the transitions between bands is already over 1 at 0.3 eV, the lowest energy that is looked at, so no onset is given. A clear window, in which it stays under 1 just above the plasmon, is looked for only where the plasmon lies under 5 eV.", "Between 0.5 and 5 eV, a small sphere of it in water absorbs with its most prominent peak at 0.78 eV, where its cross-section for each volume is 14 μm² per μm³ and ε is −2.5 + 3.8i for the polarisation that absorbs most. By 5 eV that cross-section has risen further, to 57. The sphere's plasmon needs ε₁ near −3.5 and a small ε₂.", "From 4.66 eV to 5.07 eV, ε₁ is negative for one polarisation and positive for another, and that is the widest of several such stretches. But to count as hyperbolic it has to be larger in size than ε₂ in both, and no such range is 0.05 eV wide. Within that stretch it comes nearest at 4.84 eV, where ε is −1.1 + 6.5i along a, 1.7 + 6.1i along b and 1.3 + 5.0i along c."]}, "run_times": {"this_property": ["r²SCAN+rVV10 single point with independent-particle optics (8 atoms, 288 k-points, 144-point k-mesh for the optics, 131 bands, k·p interpolation between the k-points): 2.7 min on 4 vCPUs (Intel Xeon)."]}}